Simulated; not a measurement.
{"material": "amorphous Tb₀.₆Si₀.₄O₁.₇ on 4H-SiC", "family": "amorphous insulators on GaN and silicon carbide", "design": {"channel": "4H-SiC", "host": "Tb", "guest": "Si", "share": 0.4, "nitrogen": 0}, "what": "one periodic stack of amorphous Tb₀.₆Si₀.₄O₁.₇ and 4H-SiC(0001), with two interfaces", "formula": "Tb22C120H24O75Si135", "method": "Quenched from the melt with the learned potential PET-MAD, and partly relaxed in r²SCAN (our DFT code) with the channel's inner planes held. The barriers use this stack's line-up, HSE06 edges for the channel, and dielectric-dependent PBE0 edges for the vibrating glass. The channel is two mirrored halves, whose backs are capped with hydrogen and face each other across a gap.", "check_against_measurements": {"summary": "Barriers for holes were compared with 18 photoemission values from three groups, mostly of simple oxides on GaN. A change of insulator within one group's values was 0.63 eV off, against 1.03 eV for predicting no change, but among the metal oxides alone it was hardly better than predicting no change. Barriers for electrons failed the same check (1.6 eV off, no better than no change), and oxynitrides, the interface's own dipole and the other properties are unchecked.", "properties": {"barrier for holes": {"bar": "missed, with an error in a change of 0.63 eV, where 0.5 was allowed and predicting no change gives 1.03", "least_change_taken_as_resolved": "0.65 eV"}}, "failed": {"barrier for electrons": "an error in a change of 1.63 eV, against a bar of 0.50 and 1.60 for predicting no change"}}, "known_limit": "Against 12 measured cases on GaN and SiC, ten of this method's conduction edges were within about 0.8 eV, as often high as low. MgO's was about 3 eV too low, and that of an oxide of Al and Ti 1.5 eV too high. So a change in the barrier for electrons between insulators was no better than predicting none. Where our DFT code holds a lanthanide's 4f shell in the core, it uses pslibrary's PAW files with an added f projector. That projector was set by agreement with VASP, so a repeat in VASP isn't wholly independent.", "caveats": ["The learned potential treated Tb as Y. DFT has Tb with its 4f shell in the core, so the edges leave out any 4f levels.", "By our own rule, a cell is partly crystallised if its cations' strongest Bragg peak is over half a perfect crystal's. Glassy ones have 0.15 to 0.4 of it, and some lie between.", "The hybrid's gaps of these glasses can miss those of real films by about 2 eV either way. Silica's is 9.9 eV against a measured 8.9 (Afanas'ev and Stesmans, 2000), and MgO's barriers on GaN are 2.3 eV for holes and 0.1 for electrons, against a measured 1.2 and 2.8 (Supardan and colleagues, 2019)."], "quench_ps": 13.8, "partly_crystallised": false, "strongest_bragg_peak_of_the_cations": 0.166, "barriers_ev": {"electrons": 1.001, "holes": 2.47}, "r2scan_gap_at_one_k_point_ev": 2.784, "largest_force_left_ev_angstrom": 0.082, "structure_from_learned_potential": {"lattice_angstrom": [[9.228, 5.328, 0.0], [-9.228, 5.328, 0.0], [0.0, 0.0, 45.442]], "sites_fractional": [["Si", 0.9975, 0.5008, 0.6017], ["Si", 0.1673, 0.836, 0.6015], ["Si", 0.9969, 0.0015, 0.6046], ["Si", 0.1676, 0.3365, 0.6046], ["Si", 0.3306, 0.6691, 0.6009], ["Si", 0.3307, 0.1652, 0.6044], ["Si", 0.4955, 0.5003, 0.6044], ["Si", 0.6617, 0.8275, 0.6038], ["Si", 0.5045, 0.0034, 0.6038], ["Si", 0.6689, 0.3379, 0.6039], ["Si", 0.8363, 0.6704, 0.6021], ["Si", 0.8312, 0.1633, 0.6055], ["C", 0.164, 0.6678, 0.5878], ["C", 0.3351, 0.0016, 0.5896], ["C", 0.1653, 0.168, 0.5903], ["C", 0.3321, 0.5021, 0.5894], ["C", 0.4991, 0.8342, 0.5893], ["C", 0.498, 0.3336, 0.5909], ["C", 0.6643, 0.6635, 0.5893], ["C", 0.8298, 0.9977, 0.5901], ["C", 0.6693, 0.1704, 0.5901], ["C", 0.8333, 0.5016, 0.5885], ["C", 0.0023, 0.8385, 0.5893], ["C", 0.9983, 0.3323, 0.5907], ["Si", 0.166, 0.6668, 0.5468], ["Si", 0.3338, 0.0006, 0.5478], ["Si", 0.1662, 0.1668, 0.5484], ["Si", 0.3333, 0.5001, 0.5477], ["Si", 0.5002, 0.8338, 0.5477], ["Si", 0.4996, 0.3334, 0.5484], ["Si", 0.6658, 0.6658, 0.5479], ["Si", 0.8327, 0.9997, 0.5483], ["Si", 0.6675, 0.1675, 0.5483], ["Si", 0.833, 0.4998, 0.5474], ["Si", 0.0005, 0.8348, 0.5476], ["Si", 0.9993, 0.3324, 0.5483], ["C", 0.1667, 0.5, 0.5339], ["C", 0.3333, 0.8333, 0.5339], ["C", 0.1667, 1.0, 0.5339], ["C", 0.3333, 0.3333, 0.5339], ["C", 0.5, 0.6667, 0.5339], ["C", 0.5, 0.1667, 0.5339], ["C", 0.6667, 0.5, 0.5339], ["C", 0.8333, 0.8333, 0.5339], ["C", 0.6667, 1.0, 0.5339], ["C", 0.8333, 0.3333, 0.5339], ["C", 0.0, 0.6667, 0.5339], ["C", 0.0, 0.1667, 0.5339], ["Si", 0.1667, 0.5, 0.4922], ["Si", 0.3333, 0.8333, 0.4922], ["Si", 0.1667, 1.0, 0.4922], ["Si", 0.3333, 0.3333, 0.4922], ["Si", 0.5, 0.6667, 0.4922], ["Si", 0.5, 0.1667, 0.4922], ["Si", 0.6667, 0.5, 0.4922], ["Si", 0.8333, 0.8333, 0.4922], ["Si", 0.6667, 1.0, 0.4922], ["Si", 0.8333, 0.3333, 0.4922], ["Si", 0.0, 0.6667, 0.4922], ["Si", 0.0, 0.1667, 0.4922], ["C", 0.1667, 0.6667, 0.4784], ["C", 0.3333, 0.0, 0.4784], ["C", 0.1667, 0.1667, 0.4784], ["C", 0.3333, 0.5, 0.4784], ["C", 0.5, 0.8333, 0.4784], ["C", 0.5, 0.3333, 0.4784], ["C", 0.6667, 0.6667, 0.4784], ["C", 0.8333, 0.0, 0.4784], ["C", 0.6667, 0.1667, 0.4784], ["C", 0.8333, 0.5, 0.4784], ["C", 0.0, 0.8333, 0.4784], ["C", 0.0, 0.3333, 0.4784], ["Si", 0.1667, 0.6667, 0.4368], ["Si", 0.3333, 0.0, 0.4368], ["Si", 0.1667, 0.1667, 0.4368], ["Si", 0.3333, 0.5, 0.4368], ["Si", 0.5, 0.8333, 0.4368], ["Si", 0.5, 0.3333, 0.4368], ["Si", 0.6667, 0.6667, 0.4368], ["Si", 0.8333, 0.0, 0.4368], ["Si", 0.6667, 0.1667, 0.4368], ["Si", 0.8333, 0.5, 0.4368], ["Si", 0.0, 0.8333, 0.4368], ["Si", 0.0, 0.3333, 0.4368], ["C", 1.0, 0.5, 0.4231], ["C", 0.1667, 0.8333, 0.4231], ["C", 0.0, 0.0, 0.4231], ["C", 0.1667, 0.3333, 0.4231], ["C", 0.3333, 0.6667, 0.4231], ["C", 0.3333, 0.1667, 0.4231], ["C", 0.5, 0.5, 0.4231], ["C", 0.6667, 0.8333, 0.4231], ["C", 0.5, 1.0, 0.4231], ["C", 0.6667, 0.3333, 0.4231], ["C", 0.8333, 0.6667, 0.4231], ["C", 0.8333, 0.1667, 0.4231], ["Si", 1.0, 0.5, 0.3814], ["Si", 0.1667, 0.8333, 0.3814], ["Si", 0.0, 0.0, 0.3814], ["Si", 0.1667, 0.3333, 0.3814], ["Si", 0.3333, 0.6667, 0.3814], ["Si", 0.3333, 0.1667, 0.3814], ["Si", 0.5, 0.5, 0.3814], ["Si", 0.6667, 0.8333, 0.3814], ["Si", 0.5, 1.0, 0.3814], ["Si", 0.6667, 0.3333, 0.3814], ["Si", 0.8333, 0.6667, 0.3814], ["Si", 0.8333, 0.1667, 0.3814], ["C", 0.1667, 0.6667, 0.3675], ["C", 0.3333, 0.0, 0.3675], ["C", 0.1667, 0.1667, 0.3675], ["C", 0.3333, 0.5, 0.3675], ["C", 0.5, 0.8333, 0.3675], ["C", 0.5, 0.3333, 0.3675], ["C", 0.6667, 0.6667, 0.3675], ["C", 0.8333, 0.0, 0.3675], ["C", 0.6667, 0.1667, 0.3675], ["C", 0.8333, 0.5, 0.3675], ["C", 0.0, 0.8333, 0.3675], ["C", 0.0, 0.3333, 0.3675], ["H", 0.1667, 0.6667, 0.344], ["H", 0.3333, 0.0, 0.344], ["H", 0.1667, 0.1667, 0.344], ["H", 0.3333, 0.5, 0.344], ["H", 0.5, 0.8333, 0.344], ["H", 0.5, 0.3333, 0.344], ["H", 0.6667, 0.6667, 0.344], ["H", 0.8333, 0.0, 0.344], ["H", 0.6667, 0.1667, 0.344], ["H", 0.8333, 0.5, 0.344], ["H", 0.0, 0.8333, 0.344], ["H", 0.0, 0.3333, 0.344], ["Si", 0.0025, 0.503, 0.9976], ["Si", 0.1668, 0.8392, 0.0021], ["Si", 0.007, 0.0019, 0.0012], ["Si", 0.1658, 0.3342, 0.0013], ["Si", 0.3309, 0.6672, 0.0004], ["Si", 0.3326, 0.1698, 0.0007], ["Si", 0.4967, 0.5029, 0.9983], ["Si", 0.665, 0.8414, 0.9986], ["Si", 0.4987, 0.0014, 0.0021], ["Si", 0.6665, 0.3311, 0.9988], ["Si", 0.8349, 0.6699, 0.9992], ["Si", 0.8401, 0.1724, 0.9999], ["C", 0.1656, 0.6701, 0.0133], ["C", 0.3342, 0.0047, 0.0149], ["C", 0.168, 0.1684, 0.0151], ["C", 0.3338, 0.5026, 0.0142], ["C", 0.499, 0.834, 0.0142], ["C", 0.501, 0.3368, 0.0124], ["C", 0.6659, 0.6713, 0.0114], ["C", 0.8365, 0.0017, 0.0126], ["C", 0.6689, 0.1673, 0.0138], ["C", 0.8334, 0.5009, 0.0122], ["C", 0.999, 0.8336, 0.015], ["C", 0.0012, 0.3387, 0.0143], ["Si", 0.1659, 0.6665, 0.0552], ["Si", 0.3335, 0.001, 0.0561], ["Si", 0.167, 0.1669, 0.056], ["Si", 0.3337, 0.5006, 0.0554], ["Si", 0.5001, 0.833, 0.0557], ["Si", 0.5001, 0.3341, 0.0549], ["Si", 0.6662, 0.6676, 0.0545], ["Si", 0.8337, 0.0001, 0.055], ["Si", 0.6675, 0.1673, 0.0553], ["Si", 0.8336, 0.5, 0.0546], ["Si", 0.9994, 0.8329, 0.056], ["Si", 0.9999, 0.3347, 0.0554], ["C", 0.1667, 0.5, 0.0691], ["C", 0.3333, 0.8333, 0.0691], ["C", 0.1667, 1.0, 0.0691], ["C", 0.3333, 0.3333, 0.0691], ["C", 0.5, 0.6667, 0.0691], ["C", 0.5, 0.1667, 0.0691], ["C", 0.6667, 0.5, 0.0691], ["C", 0.8333, 0.8333, 0.0691], ["C", 0.6667, 1.0, 0.0691], ["C", 0.8333, 0.3333, 0.0691], ["C", 0.0, 0.6667, 0.0691], ["C", 0.0, 0.1667, 0.0691], ["Si", 0.1667, 0.5, 0.1108], ["Si", 0.3333, 0.8333, 0.1108], ["Si", 0.1667, 1.0, 0.1108], ["Si", 0.3333, 0.3333, 0.1108], ["Si", 0.5, 0.6667, 0.1108], ["Si", 0.5, 0.1667, 0.1108], ["Si", 0.6667, 0.5, 0.1108], ["Si", 0.8333, 0.8333, 0.1108], ["Si", 0.6667, 1.0, 0.1108], ["Si", 0.8333, 0.3333, 0.1108], ["Si", 0.0, 0.6667, 0.1108], ["Si", 0.0, 0.1667, 0.1108], ["C", 0.1667, 0.6667, 0.1247], ["C", 0.3333, 0.0, 0.1247], ["C", 0.1667, 0.1667, 0.1247], ["C", 0.3333, 0.5, 0.1247], ["C", 0.5, 0.8333, 0.1247], ["C", 0.5, 0.3333, 0.1247], ["C", 0.6667, 0.6667, 0.1247], ["C", 0.8333, 0.0, 0.1247], ["C", 0.6667, 0.1667, 0.1247], ["C", 0.8333, 0.5, 0.1247], ["C", 0.0, 0.8333, 0.1247], ["C", 0.0, 0.3333, 0.1247], ["Si", 0.1667, 0.6667, 0.1662], ["Si", 0.3333, 0.0, 0.1662], ["Si", 0.1667, 0.1667, 0.1662], ["Si", 0.3333, 0.5, 0.1662], ["Si", 0.5, 0.8333, 0.1662], ["Si", 0.5, 0.3333, 0.1662], ["Si", 0.6667, 0.6667, 0.1662], ["Si", 0.8333, 0.0, 0.1662], ["Si", 0.6667, 0.1667, 0.1662], ["Si", 0.8333, 0.5, 0.1662], ["Si", 0.0, 0.8333, 0.1662], ["Si", 0.0, 0.3333, 0.1662], ["C", 1.0, 0.5, 0.18], ["C", 0.1667, 0.8333, 0.18], ["C", 0.0, 0.0, 0.18], ["C", 0.1667, 0.3333, 0.18], ["C", 0.3333, 0.6667, 0.18], ["C", 0.3333, 0.1667, 0.18], ["C", 0.5, 0.5, 0.18], ["C", 0.6667, 0.8333, 0.18], ["C", 0.5, 1.0, 0.18], ["C", 0.6667, 0.3333, 0.18], ["C", 0.8333, 0.6667, 0.18], ["C", 0.8333, 0.1667, 0.18], ["Si", 1.0, 0.5, 0.2216], ["Si", 0.1667, 0.8333, 0.2216], ["Si", 0.0, 0.0, 0.2216], ["Si", 0.1667, 0.3333, 0.2216], ["Si", 0.3333, 0.6667, 0.2216], ["Si", 0.3333, 0.1667, 0.2216], ["Si", 0.5, 0.5, 0.2216], ["Si", 0.6667, 0.8333, 0.2216], ["Si", 0.5, 1.0, 0.2216], ["Si", 0.6667, 0.3333, 0.2216], ["Si", 0.8333, 0.6667, 0.2216], ["Si", 0.8333, 0.1667, 0.2216], ["C", 0.1667, 0.6667, 0.2355], ["C", 0.3333, 0.0, 0.2355], ["C", 0.1667, 0.1667, 0.2355], ["C", 0.3333, 0.5, 0.2355], ["C", 0.5, 0.8333, 0.2355], ["C", 0.5, 0.3333, 0.2355], ["C", 0.6667, 0.6667, 0.2355], ["C", 0.8333, 0.0, 0.2355], ["C", 0.6667, 0.1667, 0.2355], ["C", 0.8333, 0.5, 0.2355], ["C", 0.0, 0.8333, 0.2355], ["C", 0.0, 0.3333, 0.2355], ["H", 0.1667, 0.6667, 0.2591], ["H", 0.3333, 0.0, 0.2591], ["H", 0.1667, 0.1667, 0.2591], ["H", 0.3333, 0.5, 0.2591], ["H", 0.5, 0.8333, 0.2591], ["H", 0.5, 0.3333, 0.2591], ["H", 0.6667, 0.6667, 0.2591], ["H", 0.8333, 0.0, 0.2591], ["H", 0.6667, 0.1667, 0.2591], ["H", 0.8333, 0.5, 0.2591], ["H", 0.0, 0.8333, 0.2591], ["H", 0.0, 0.3333, 0.2591], ["Si", 0.2984, 0.1923, 0.8436], ["O", 0.9911, 0.0054, 0.6408], ["O", 0.2633, 0.9777, 0.761], ["O", 0.3188, 0.1488, 0.6406], ["O", 0.676, 0.0808, 0.9223], ["Si", 0.5477, 0.6759, 0.7423], ["Tb", 0.5366, 0.3714, 0.9303], ["O", 0.1697, 0.8642, 0.966], ["O", 0.9274, 0.4024, 0.7608], ["O", 0.735, 0.4707, 0.8481], ["O", 0.7729, 0.5027, 0.9205], ["O", 0.2117, 0.5654, 0.8977], ["Tb", 0.8837, 0.398, 0.838], ["O", 0.2569, 0.8002, 0.8758], ["O", 0.2632, 0.2349, 0.7528], ["O", 0.4812, 0.6403, 0.7095], ["Tb", 0.6836, 0.5469, 0.6644], ["O", 0.2199, 0.1651, 0.8116], ["O", 0.5516, 0.2699, 0.8885], ["O", 0.9788, 0.072, 0.7064], ["O", 0.7798, 0.7531, 0.6944], ["O", 0.4105, 0.8708, 0.7922], ["O", 0.6847, 0.3598, 0.6399], ["Tb", 0.6342, 0.0041, 0.8078], ["O", 0.3864, 0.6702, 0.8465], ["Tb", 0.2897, 0.6091, 0.7994], ["O", 0.1739, 0.8203, 0.639], ["O", 0.8053, 0.7827, 0.9136], ["O", 0.8542, 0.1762, 0.9643], ["O", 0.4445, 0.6175, 0.7701], ["O", 0.1804, 0.6674, 0.6859], ["Si", 0.1586, 0.2096, 0.8998], ["Tb", 0.0158, 0.5726, 0.7247], ["Tb", 0.1581, 0.1717, 0.6708], ["O", 0.015, 0.0918, 0.7756], ["Si", 0.796, 0.1257, 0.8671], ["O", 0.459, 0.9558, 0.7357], ["Tb", 0.1073, 0.8887, 0.8787], ["O", 0.0103, 0.5069, 0.9613], ["O", 0.6687, 0.6236, 0.7452], ["Si", 0.3276, 0.8691, 0.7618], ["O", 0.5133, 0.0105, 0.6392], ["Si", 0.6286, 0.9901, 0.7325], ["O", 0.6351, 0.3085, 0.7553], ["O", 0.3198, 0.1569, 0.9637], ["Si", 0.5685, 0.941, 0.9423], ["O", 0.846, 0.6872, 0.9636], ["O", 0.2109, 0.3542, 0.7008], ["Si", 0.7598, 0.286, 0.7682], ["Si", 0.1553, 0.6661, 0.6512], ["Si", 0.5868, 0.4072, 0.866], ["O", 0.4866, 0.9874, 0.9662], ["Tb", 0.4642, 0.027, 0.8867], ["O", 0.2111, 0.6989, 0.7568], ["Tb", 0.3677, 0.0142, 0.6703], ["O", 0.0431, 0.2499, 0.9122], ["O", 0.8212, 0.0029, 0.8826], ["O", 0.7301, 0.1194, 0.7565], ["O", 0.4447, 0.3438, 0.8436], ["O", 0.1655, 0.3277, 0.9664], ["Si", 0.1896, 0.012, 0.9461], ["O", 0.3237, 0.6646, 0.9645], ["Tb", 0.0772, 0.981, 0.7376], ["Tb", 0.9533, 0.0173, 0.8239], ["Tb", 0.8785, 0.0199, 0.9312], ["O", 0.0129, 0.5243, 0.6384], ["Tb", 0.7475, 0.2525, 0.675], ["O", 0.4859, 0.4998, 0.962], ["O", 0.5348, 0.2008, 0.6929], ["O", 0.0192, 0.7339, 0.9155], ["O", 0.4843, 0.5007, 0.6411], ["O", 0.1584, 0.1756, 0.8642], ["Tb", 0.8427, 0.3315, 0.9311], ["O", 0.8491, 0.6785, 0.6372], ["O", 0.6602, 0.3149, 0.963], ["O", 0.0338, 0.0017, 0.9649], ["O", 0.6265, 0.0466, 0.8554], ["O", 0.9547, 0.7444, 0.7372], ["O", 0.3201, 0.3198, 0.9103], ["O", 0.9315, 0.8407, 0.8508], ["Tb", 0.7975, 0.9453, 0.6713], ["O", 0.1817, 0.3476, 0.6403], ["Tb", 0.2865, 0.4793, 0.935], ["O", 0.8367, 0.2818, 0.8815], ["Si", 0.796, 0.6639, 0.7215], ["O", 0.1132, 0.5667, 0.8407], ["O", 0.7366, 0.2524, 0.8032], ["Tb", 0.432, 0.1895, 0.7347], ["O", 0.1696, 0.3729, 0.7887], ["O", 0.7928, 0.5242, 0.7055], ["O", 0.457, 0.8374, 0.9177], ["O", 0.2347, 0.0552, 0.702], ["O", 0.312, 0.0567, 0.8544], ["Si", 0.181, 0.2322, 0.7824], ["Tb", 0.2205, 0.7417, 0.9301], ["O", 0.7247, 0.8782, 0.8227], ["Tb", 0.3347, 0.5367, 0.6742], ["O", 0.1047, 0.0471, 0.9153], ["Si", 0.2462, 0.6461, 0.8651], ["O", 0.2874, 0.9831, 0.9204], ["O", 0.6477, 0.8088, 0.6392], ["O", 0.6597, 0.8747, 0.9614], ["O", 0.6844, 0.0361, 0.6995], ["O", 0.3021, 0.6662, 0.6377], ["O", 0.6417, 0.8569, 0.7456], ["Si", 0.8553, 0.6736, 0.9278], ["O", 0.9391, 0.3621, 0.7025], ["Tb", 0.707, 0.7602, 0.8665], ["Tb", 0.0295, 0.2699, 0.7304], ["O", 0.8275, 0.1539, 0.6417], ["O", 0.8921, 0.1779, 0.8365], ["O", 0.5823, 0.534, 0.8851]]}, "structure_after_r2scan": {"lattice_angstrom": [[9.228, 5.328, 0.0], [-9.228, 5.328, 0.0], [0.0, 0.0, 45.442]], "sites_fractional": [["Si", 0.9969, 0.4997, 0.6015], ["Si", 0.1659, 0.8344, 0.601], ["Si", 0.9963, 0.0007, 0.6042], ["Si", 0.1671, 0.3353, 0.6041], ["Si", 0.3298, 0.6684, 0.6003], ["Si", 0.3305, 0.163, 0.6042], ["Si", 0.4947, 0.4984, 0.6036], ["Si", 0.661, 0.8256, 0.6038], ["Si", 0.5042, 0.0024, 0.6036], ["Si", 0.6679, 0.3381, 0.604], ["Si", 0.8359, 0.6696, 0.602], ["Si", 0.8302, 0.163, 0.6054], ["C", 0.1632, 0.6667, 0.5875], ["C", 0.3344, 0.9998, 0.5895], ["C", 0.1653, 0.167, 0.5903], ["C", 0.3315, 0.5015, 0.5891], ["C", 0.499, 0.8333, 0.5893], ["C", 0.4971, 0.3319, 0.5906], ["C", 0.6641, 0.6627, 0.5891], ["C", 0.8288, 0.9969, 0.5902], ["C", 0.6685, 0.1704, 0.5901], ["C", 0.8329, 0.5011, 0.5886], ["C", 0.0014, 0.8377, 0.5891], ["C", 0.9979, 0.3316, 0.5906], ["Si", 0.1658, 0.6666, 0.5467], ["Si", 0.3337, 0.0003, 0.5478], ["Si", 0.1663, 0.1666, 0.5483], ["Si", 0.3332, 0.5, 0.5476], ["Si", 0.5003, 0.8336, 0.5477], ["Si", 0.4995, 0.3329, 0.5484], ["Si", 0.6659, 0.6656, 0.5478], ["Si", 0.8324, 0.9994, 0.5484], ["Si", 0.6674, 0.1676, 0.5483], ["Si", 0.8329, 0.4997, 0.5474], ["Si", 0.0003, 0.8347, 0.5476], ["Si", 0.9991, 0.3323, 0.5483], ["C", 0.1667, 0.5, 0.5339], ["C", 0.3333, 0.8333, 0.5339], ["C", 0.1667, 1.0, 0.5339], ["C", 0.3333, 0.3333, 0.5339], ["C", 0.5, 0.6667, 0.5339], ["C", 0.5, 0.1667, 0.5339], ["C", 0.6667, 0.5, 0.5339], ["C", 0.8333, 0.8333, 0.5339], ["C", 0.6667, 1.0, 0.5339], ["C", 0.8333, 0.3333, 0.5339], ["C", 0.0, 0.6667, 0.5339], ["C", 0.0, 0.1667, 0.5339], ["Si", 0.1667, 0.5, 0.4922], ["Si", 0.3333, 0.8333, 0.4922], ["Si", 0.1667, 1.0, 0.4922], ["Si", 0.3333, 0.3333, 0.4922], ["Si", 0.5, 0.6667, 0.4922], ["Si", 0.5, 0.1667, 0.4922], ["Si", 0.6667, 0.5, 0.4922], ["Si", 0.8333, 0.8333, 0.4922], ["Si", 0.6667, 1.0, 0.4922], ["Si", 0.8333, 0.3333, 0.4922], ["Si", 0.0, 0.6667, 0.4922], ["Si", 0.0, 0.1667, 0.4922], ["C", 0.1667, 0.6667, 0.4784], ["C", 0.3333, 0.0, 0.4784], ["C", 0.1667, 0.1667, 0.4784], ["C", 0.3333, 0.5, 0.4784], ["C", 0.5, 0.8333, 0.4784], ["C", 0.5, 0.3333, 0.4784], ["C", 0.6667, 0.6667, 0.4784], ["C", 0.8333, 0.0, 0.4784], ["C", 0.6667, 0.1667, 0.4784], ["C", 0.8333, 0.5, 0.4784], ["C", 0.0, 0.8333, 0.4784], ["C", 0.0, 0.3333, 0.4784], ["Si", 0.1667, 0.6667, 0.4368], ["Si", 0.3333, 0.0, 0.4368], ["Si", 0.1667, 0.1667, 0.4368], ["Si", 0.3333, 0.5, 0.4368], ["Si", 0.5, 0.8333, 0.4368], ["Si", 0.5, 0.3333, 0.4368], ["Si", 0.6667, 0.6667, 0.4368], ["Si", 0.8333, 0.0, 0.4368], ["Si", 0.6667, 0.1667, 0.4368], ["Si", 0.8333, 0.5, 0.4368], ["Si", 0.0, 0.8333, 0.4368], ["Si", 0.0, 0.3333, 0.4368], ["C", 1.0, 0.5, 0.4231], ["C", 0.1667, 0.8333, 0.4231], ["C", 0.0, 0.0, 0.4231], ["C", 0.1667, 0.3333, 0.4231], ["C", 0.3333, 0.6667, 0.4231], ["C", 0.3333, 0.1667, 0.4231], ["C", 0.5, 0.5, 0.4231], ["C", 0.6667, 0.8333, 0.4231], ["C", 0.5, 1.0, 0.4231], ["C", 0.6667, 0.3333, 0.4231], ["C", 0.8333, 0.6667, 0.4231], ["C", 0.8333, 0.1667, 0.4231], ["Si", 1.0, 0.5, 0.3814], ["Si", 0.1667, 0.8333, 0.3814], ["Si", 0.0, 0.0, 0.3814], ["Si", 0.1667, 0.3333, 0.3814], ["Si", 0.3333, 0.6667, 0.3814], ["Si", 0.3333, 0.1667, 0.3814], ["Si", 0.5, 0.5, 0.3814], ["Si", 0.6667, 0.8333, 0.3814], ["Si", 0.5, 1.0, 0.3814], ["Si", 0.6667, 0.3333, 0.3814], ["Si", 0.8333, 0.6667, 0.3814], ["Si", 0.8333, 0.1667, 0.3814], ["C", 0.1667, 0.6667, 0.3675], ["C", 0.3333, 0.0, 0.3675], ["C", 0.1667, 0.1667, 0.3675], ["C", 0.3333, 0.5, 0.3675], ["C", 0.5, 0.8333, 0.3675], ["C", 0.5, 0.3333, 0.3675], ["C", 0.6667, 0.6667, 0.3675], ["C", 0.8333, 0.0, 0.3675], ["C", 0.6667, 0.1667, 0.3675], ["C", 0.8333, 0.5, 0.3675], ["C", 0.0, 0.8333, 0.3675], ["C", 0.0, 0.3333, 0.3675], ["H", 0.1667, 0.6667, 0.344], ["H", 0.3333, 0.0, 0.344], ["H", 0.1667, 0.1667, 0.344], ["H", 0.3333, 0.5, 0.344], ["H", 0.5, 0.8333, 0.344], ["H", 0.5, 0.3333, 0.344], ["H", 0.6667, 0.6667, 0.344], ["H", 0.8333, 0.0, 0.344], ["H", 0.6667, 0.1667, 0.344], ["H", 0.8333, 0.5, 0.344], ["H", 0.0, 0.8333, 0.344], ["H", 0.0, 0.3333, 0.344], ["Si", 0.0022, 0.5006, 0.9975], ["Si", 0.1657, 0.8349, 0.0024], ["Si", 0.006, 0.9989, 0.0011], ["Si", 0.1694, 0.3364, 0.9989], ["Si", 0.3317, 0.6642, 0.0008], ["Si", 0.3315, 0.1652, 0.0007], ["Si", 0.5003, 0.4998, 0.9986], ["Si", 0.6639, 0.8365, 0.9995], ["Si", 0.4984, 0.9978, 0.0021], ["Si", 0.6683, 0.3264, 0.9994], ["Si", 0.8344, 0.6666, 0.9992], ["Si", 0.8399, 0.1674, 0.9997], ["C", 0.1658, 0.667, 0.0134], ["C", 0.3337, 0.0012, 0.0148], ["C", 0.1679, 0.1682, 0.014], ["C", 0.3361, 0.5002, 0.014], ["C", 0.4989, 0.8316, 0.0145], ["C", 0.5013, 0.3322, 0.0123], ["C", 0.6669, 0.6686, 0.0118], ["C", 0.8359, 0.9978, 0.0128], ["C", 0.6692, 0.1629, 0.0141], ["C", 0.8334, 0.4986, 0.0123], ["C", 0.9984, 0.8308, 0.015], ["C", 0.0026, 0.3359, 0.0133], ["Si", 0.1658, 0.666, 0.0553], ["Si", 0.3335, 0.0005, 0.056], ["Si", 0.1669, 0.1674, 0.0554], ["Si", 0.3339, 0.4998, 0.0552], ["Si", 0.5, 0.8326, 0.0558], ["Si", 0.5, 0.3331, 0.0548], ["Si", 0.6664, 0.6672, 0.0547], ["Si", 0.8338, 0.9994, 0.0551], ["Si", 0.6676, 0.1663, 0.0554], ["Si", 0.8336, 0.4996, 0.0546], ["Si", 0.9992, 0.8324, 0.0559], ["Si", 0.0005, 0.3343, 0.0548], ["C", 0.1667, 0.5, 0.0691], ["C", 0.3333, 0.8333, 0.0691], ["C", 0.1667, 1.0, 0.0691], ["C", 0.3333, 0.3333, 0.0691], ["C", 0.5, 0.6667, 0.0691], ["C", 0.5, 0.1667, 0.0691], ["C", 0.6667, 0.5, 0.0691], ["C", 0.8333, 0.8333, 0.0691], ["C", 0.6667, 1.0, 0.0691], ["C", 0.8333, 0.3333, 0.0691], ["C", 0.0, 0.6667, 0.0691], ["C", 0.0, 0.1667, 0.0691], ["Si", 0.1667, 0.5, 0.1108], ["Si", 0.3333, 0.8333, 0.1108], ["Si", 0.1667, 1.0, 0.1108], ["Si", 0.3333, 0.3333, 0.1108], ["Si", 0.5, 0.6667, 0.1108], ["Si", 0.5, 0.1667, 0.1108], ["Si", 0.6667, 0.5, 0.1108], ["Si", 0.8333, 0.8333, 0.1108], ["Si", 0.6667, 1.0, 0.1108], ["Si", 0.8333, 0.3333, 0.1108], ["Si", 0.0, 0.6667, 0.1108], ["Si", 0.0, 0.1667, 0.1108], ["C", 0.1667, 0.6667, 0.1247], ["C", 0.3333, 0.0, 0.1247], ["C", 0.1667, 0.1667, 0.1247], ["C", 0.3333, 0.5, 0.1247], ["C", 0.5, 0.8333, 0.1247], ["C", 0.5, 0.3333, 0.1247], ["C", 0.6667, 0.6667, 0.1247], ["C", 0.8333, 0.0, 0.1247], ["C", 0.6667, 0.1667, 0.1247], ["C", 0.8333, 0.5, 0.1247], ["C", 0.0, 0.8333, 0.1247], ["C", 0.0, 0.3333, 0.1247], ["Si", 0.1667, 0.6667, 0.1662], ["Si", 0.3333, 0.0, 0.1662], ["Si", 0.1667, 0.1667, 0.1662], ["Si", 0.3333, 0.5, 0.1662], ["Si", 0.5, 0.8333, 0.1662], ["Si", 0.5, 0.3333, 0.1662], ["Si", 0.6667, 0.6667, 0.1662], ["Si", 0.8333, 0.0, 0.1662], ["Si", 0.6667, 0.1667, 0.1662], ["Si", 0.8333, 0.5, 0.1662], ["Si", 0.0, 0.8333, 0.1662], ["Si", 0.0, 0.3333, 0.1662], ["C", 1.0, 0.5, 0.18], ["C", 0.1667, 0.8333, 0.18], ["C", 0.0, 0.0, 0.18], ["C", 0.1667, 0.3333, 0.18], ["C", 0.3333, 0.6667, 0.18], ["C", 0.3333, 0.1667, 0.18], ["C", 0.5, 0.5, 0.18], ["C", 0.6667, 0.8333, 0.18], ["C", 0.5, 1.0, 0.18], ["C", 0.6667, 0.3333, 0.18], ["C", 0.8333, 0.6667, 0.18], ["C", 0.8333, 0.1667, 0.18], ["Si", 1.0, 0.5, 0.2216], ["Si", 0.1667, 0.8333, 0.2216], ["Si", 0.0, 0.0, 0.2216], ["Si", 0.1667, 0.3333, 0.2216], ["Si", 0.3333, 0.6667, 0.2216], ["Si", 0.3333, 0.1667, 0.2216], ["Si", 0.5, 0.5, 0.2216], ["Si", 0.6667, 0.8333, 0.2216], ["Si", 0.5, 1.0, 0.2216], ["Si", 0.6667, 0.3333, 0.2216], ["Si", 0.8333, 0.6667, 0.2216], ["Si", 0.8333, 0.1667, 0.2216], ["C", 0.1667, 0.6667, 0.2355], ["C", 0.3333, 0.0, 0.2355], ["C", 0.1667, 0.1667, 0.2355], ["C", 0.3333, 0.5, 0.2355], ["C", 0.5, 0.8333, 0.2355], ["C", 0.5, 0.3333, 0.2355], ["C", 0.6667, 0.6667, 0.2355], ["C", 0.8333, 0.0, 0.2355], ["C", 0.6667, 0.1667, 0.2355], ["C", 0.8333, 0.5, 0.2355], ["C", 0.0, 0.8333, 0.2355], ["C", 0.0, 0.3333, 0.2355], ["H", 0.1667, 0.6667, 0.2591], ["H", 0.3333, 0.0, 0.2591], ["H", 0.1667, 0.1667, 0.2591], ["H", 0.3333, 0.5, 0.2591], ["H", 0.5, 0.8333, 0.2591], ["H", 0.5, 0.3333, 0.2591], ["H", 0.6667, 0.6667, 0.2591], ["H", 0.8333, 0.0, 0.2591], ["H", 0.6667, 0.1667, 0.2591], ["H", 0.8333, 0.5, 0.2591], ["H", 0.0, 0.8333, 0.2591], ["H", 0.0, 0.3333, 0.2591], ["Si", 0.2884, 0.1757, 0.8445], ["O", 0.9899, 0.005, 0.6405], ["O", 0.2572, 0.9659, 0.7609], ["O", 0.3187, 0.1424, 0.6403], ["O", 0.6689, 0.0604, 0.9221], ["Si", 0.5468, 0.664, 0.74], ["Tb", 0.5237, 0.3371, 0.933], ["O", 0.1634, 0.8546, 0.9661], ["O", 0.9263, 0.3905, 0.7603], ["O", 0.7214, 0.4668, 0.8512], ["O", 0.7597, 0.4819, 0.921], ["O", 0.2062, 0.5458, 0.8976], ["Tb", 0.8683, 0.3865, 0.8393], ["O", 0.2484, 0.7812, 0.8766], ["O", 0.2502, 0.2183, 0.7525], ["O", 0.5004, 0.6271, 0.7057], ["Tb", 0.6813, 0.5539, 0.6649], ["O", 0.2139, 0.1519, 0.8121], ["O", 0.5379, 0.2506, 0.8892], ["O", 0.981, 0.0745, 0.706], ["O", 0.801, 0.762, 0.6966], ["O", 0.4079, 0.8596, 0.7915], ["O", 0.6824, 0.3622, 0.64], ["Tb", 0.6326, 0.9931, 0.807], ["O", 0.3744, 0.651, 0.8457], ["Tb", 0.2847, 0.5952, 0.7979], ["O", 0.1701, 0.8177, 0.6385], ["O", 0.796, 0.7612, 0.9124], ["O", 0.8535, 0.1646, 0.9643], ["O", 0.4296, 0.599, 0.7655], ["O", 0.1815, 0.6698, 0.6854], ["Si", 0.145, 0.1933, 0.9009], ["Tb", 0.0163, 0.5647, 0.7243], ["Tb", 0.1606, 0.1689, 0.6705], ["O", 0.0062, 0.0739, 0.7762], ["Si", 0.7845, 0.1061, 0.8669], ["O", 0.4534, 0.9471, 0.7351], ["Tb", 0.0974, 0.8703, 0.8789], ["O", 0.0082, 0.5063, 0.9612], ["O", 0.6708, 0.6184, 0.7459], ["Si", 0.3233, 0.8594, 0.7616], ["O", 0.5142, 0.0079, 0.639], ["Si", 0.6234, 0.9821, 0.732], ["O", 0.6359, 0.2995, 0.7541], ["O", 0.3177, 0.1474, 0.9634], ["Si", 0.5598, 0.9246, 0.9428], ["O", 0.8416, 0.6795, 0.9634], ["O", 0.2185, 0.3544, 0.7005], ["Si", 0.7586, 0.2763, 0.7679], ["Si", 0.154, 0.6653, 0.6507], ["Si", 0.5699, 0.3922, 0.8687], ["O", 0.4834, 0.9799, 0.9661], ["Tb", 0.4542, 0.0063, 0.8866], ["O", 0.2097, 0.6888, 0.7562], ["Tb", 0.365, 0.004, 0.6704], ["O", 0.0164, 0.2182, 0.911], ["O", 0.806, 0.9779, 0.8811], ["O", 0.724, 0.1066, 0.7569], ["O", 0.4339, 0.3284, 0.8447], ["O", 0.1827, 0.3481, 0.9637], ["Si", 0.1838, 0.0009, 0.9463], ["O", 0.3267, 0.6614, 0.965], ["Tb", 0.067, 0.9679, 0.7367], ["Tb", 0.9451, 0.0006, 0.8245], ["Tb", 0.8643, 0.9956, 0.9306], ["O", 0.0125, 0.5225, 0.6383], ["Tb", 0.7463, 0.2542, 0.675], ["O", 0.5007, 0.496, 0.9622], ["O", 0.5283, 0.1949, 0.6928], ["O", 0.0067, 0.7102, 0.915], ["O", 0.4825, 0.4971, 0.6401], ["O", 0.1487, 0.1585, 0.865], ["Tb", 0.8488, 0.3183, 0.9312], ["O", 0.8483, 0.6791, 0.6372], ["O", 0.6645, 0.302, 0.9639], ["O", 0.0314, 0.9962, 0.9648], ["O", 0.6161, 0.0303, 0.8546], ["O", 0.9538, 0.7295, 0.7396], ["O", 0.3052, 0.3006, 0.9118], ["O", 0.9237, 0.8183, 0.8498], ["Tb", 0.7985, 0.9457, 0.6713], ["O", 0.1811, 0.3453, 0.6399], ["Tb", 0.3312, 0.5022, 0.9327], ["O", 0.8228, 0.262, 0.8814], ["Si", 0.7992, 0.6569, 0.7226], ["O", 0.1005, 0.5498, 0.8413], ["O", 0.7322, 0.2449, 0.8029], ["Tb", 0.4258, 0.1789, 0.7349], ["O", 0.1622, 0.3573, 0.788], ["O", 0.7916, 0.5185, 0.7051], ["O", 0.4489, 0.8153, 0.9185], ["O", 0.2286, 0.0443, 0.7019], ["O", 0.3024, 0.0391, 0.8544], ["Si", 0.1712, 0.2145, 0.7828], ["Tb", 0.2064, 0.7207, 0.9313], ["O", 0.7155, 0.8585, 0.8218], ["Tb", 0.3354, 0.5335, 0.6721], ["O", 0.0958, 0.029, 0.9153], ["Si", 0.2359, 0.6269, 0.8651], ["O", 0.2793, 0.9677, 0.9207], ["O", 0.6477, 0.8033, 0.6393], ["O", 0.6529, 0.8612, 0.962], ["O", 0.6787, 0.0321, 0.6992], ["O", 0.3009, 0.6668, 0.6371], ["O", 0.6329, 0.8444, 0.7435], ["Si", 0.8439, 0.6528, 0.928], ["O", 0.9438, 0.3571, 0.7018], ["Tb", 0.6995, 0.7343, 0.865], ["Tb", 0.0393, 0.2704, 0.7309], ["O", 0.8256, 0.1534, 0.6416], ["O", 0.8797, 0.1599, 0.8364], ["O", 0.5565, 0.5126, 0.8885]]}, "definitions": "The barrier for holes is the channel's valence edge less the insulator's, and that for electrons is the insulator's conduction edge less the channel's. By our own rule, the glass's valence edge passes over one filled level for every 20 anions, which in oxides usually puts it 0.2 to 0.7 eV under the highest, and with nitrogen can put it further. Its conduction edge passes over up to as many empty levels that are spread over fewer than ten atoms.", "run_times": ["r²SCAN and HSE06 on the channel's crystal in our DFT code (8 atoms): 8 s on 16 vCPUs (Intel Xeon).", "melt, quench and vibrations of the glass with PET-MAD, 6 runs (108 atoms): 1,714 to 2,424 s each on 4 vCPUs (AMD EPYC).", "r²SCAN relaxation of the glass in our DFT code, 6 runs (108 atoms): 284 to 584 s each on 16 vCPUs (Intel Xeon).", "levels of the glass in our DFT code, once with HSE06 and twice with dielectric-dependent PBE0, 6 runs (108 atoms): 328 to 396 s each on 16 vCPUs (Intel Xeon).", "melt and quench of the insulator on the channel with PET-MAD, 10 runs (280 atoms): 717 to 1,621 s each on 16 vCPUs (AMD EPYC, Intel Xeon).", "r²SCAN relaxation of the stack in our DFT code, 10 runs (376 atoms): 238 to 366 s each on 16 vCPUs (Intel Xeon)."]}